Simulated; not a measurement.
{"formula": "BaV2F6", "space_group": "P-31m", "property": "effective masses", "method": {"name": "r²SCAN+U without spin–orbit coupling or phonons, as the bare bands' conductivity masses, averaged over each edge's carriers at 300 K", "program": "The DFT code and BoltzTraP2 26.3.1"}, "notes": ["A carrier's mass is the harmonic mean over directions.", "The distance to the next band is the least at one k-point, among the states within 0.1 eV of the edge.", "The moments are held in their order, which a real crystal may have lost at 300 K. Another order, even of nearly the same energy, can halve or double a heavy mass.", "Values are capped at 50 mₑ. A heavier mass is only rough, and the interpolation's noise can make it far too light.", "These masses can depend strongly on the U, and with the same U two codes differed by a quarter in one of our tests. Real carriers in such a crystal may hop as small polarons, which are left out.", "The remaining notes are on the crystal's structure and ground state.", "In our tests on five chlorides and bromides, the gap in r²SCAN with a U was up to 1.5 eV too narrow. We have tested no fluoride, whose gap may be several eV too narrow.", "r²SCAN+U can choose the wrong magnetic order, or give one to a crystal that really has none."], "caution": "Some of these results are doubtful; see the notes after them.", "structure": {"cell": {"a": 5.463, "c": 5.656}, "sites": [["Ba", "1a", 0, 0, 0], ["V", "2d", "1/3", "2/3", 0.5], ["F", "6k", 0.3648, 0, 0.2957]], "relaxed_in": "r²SCAN+U (U = 1 eV on V)", "starting_structure": "a calculated one from the Alexandria database"}, "values": {"electron_mass_mₑ": 0.57, "electron_masses_by_direction_mₑ": {"in the ab plane": 0.56, "along c": 0.59}, "electron_density_of_states_mass_mₑ": 0.56, "effective_density_of_conduction_states_at_300_K_per_cm3": 1.1e+19, "conduction_bottom_at": "Γ", "distance_to_the_next_conduction_band_of_its_spin_eV": 1.48, "hole_mass_mₑ": "over 50", "hole_masses_by_direction_mₑ": {"in the ab plane": "over 50", "along c": "over 50"}, "hole_density_of_states_mass_mₑ": "over 50", "valence_top_at": "A", "distance_to_the_next_valence_band_of_its_spin_eV": 0.0}, "ground_state": {"method": "r²SCAN+U", "program": "dft", "energy_above_hull_meV_per_atom": 27, "magnetic_order": "antiferromagnetic"}, "notes_on_the_results": {"notes": ["Holes, whose edge lies at A: 150 mₑ in the ab plane and 220 along c, with a harmonic mean of 170. Their density-of-states mass, with all bands and valleys, is 64 mₑ. Two bands of one spin meet at the edge."], "on_the_method": {"known_error": "We have no test on magnets or on bands as narrow as its holes', whose masses depend strongly on the functional and the U, and whose real carriers often hop as small polarons."}}, "run_times": {"this_property": ["r²SCAN+U single point with band energies, 5 runs (9 atoms, 7×7×7 k-mesh, spin-polarised): from 10 s (bands at 37 k-points) to 49 s (bands at 320 k-points) on 16 vCPUs (AMD EPYC), summing to 1.8 min.", "BoltzTraP2, band interpolation and Boltzmann transport (9 atoms, 8 bands, 128 irreducible k-points): 7 s on 4 vCPUs (AMD EPYC).", "Together these used 29 vCPU-minutes."]}}